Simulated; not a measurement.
{"formula": "K7AuH5", "space_group": "Cmcm", "property": "Bader charges", "method": {"name": "r²SCAN+rVV10, with Bader's analysis of the density", "program": "our DFT code", "known_error": "In our tests on over 100 crystals, our DFT code's and VASP's mean charges of an element differed by 0.01 e in the median, and by about 0.3 e at most, in perchlorates, where our DFT code's match a calculation with all the electrons."}, "notes": ["Sites are numbered by element in the order of the structure's list, and are given only where an element's atoms differ by 0.05 e or more.", "A Bader charge is not an oxidation state: in a salt it's usually smaller, and in an alloy it also counts how the atoms share the space.", "Our own script averages the atoms' charges, and gives any maximum of the density on a bond between two like atoms of a non-metal or metalloid to those atoms.", "Electrons between the atoms, as in an electride, count as an atom's unless the density has a maximum there.", "The values leave out spin–orbit coupling."], "values": {"mean_charges_e": {"K": 0.74, "Au": -1.24, "H": -0.79}, "charges_of_unlike_sites_e": {"K1": 0.64, "K2": 0.77, "K3": 0.73, "K4": 0.78}, "mean_basin_volumes_Å3": {"K": 25.1, "Au": 54.8, "H": 21.3}}, "structure": {"cell": {"a": 4.055, "b": 13.33, "c": 24.941}, "sites": [["K", "4c", 0, 0.4801, 0.25], ["K", "8f", 0, 0.0904, 0.6043], ["K", "8f", 0, 0.177, 0.1633], ["K", "8f", 0, 0.365, 0.5317], ["Au", "4c", 0, 0.7866, 0.25], ["H", "4a", 0, 0, 0], ["H", "8f", 0, 0.2729, 0.0675], ["H", "8f", 0, 0.4574, 0.6328]], "relaxed_in": "r²SCAN+rVV10", "starting_structure": "a calculated one from the Alexandria database"}, "ground_state": {"method": "r²SCAN+rVV10", "program": "our DFT code", "energy_above_hull_meV_per_atom": 56, "magnetic_order": "none"}, "notes_on_the_results": {"notes": ["The remaining notes are on the crystal's structure and ground state.", "The ground state's Fermi level lies about 0.7 eV above a gap of about 2.3 eV, with 2 electrons between them for every 26 atoms."]}, "run_times": {"this_property": ["Our DFT code, r²SCAN+rVV10 single point with Bader charges (26 atoms, 160 k-points): 59 s on 16 vCPUs (Intel Xeon)."]}}